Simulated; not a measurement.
{"formula": "Ca2AlVO6", "space_group": "C2/m", "property": "spin–orbit splittings at the band edges", "method": {"name": "r²SCAN with spin–orbit coupling", "program": "dft", "known_error": "In our tests on 11 semiconductors with no atom heavier than tellurium, r²SCAN's split-off energies were typically 5% under the measured ones (in Carrier and Wei, arXiv:cond-mat/0403409), while its gaps are usually too narrow, and its spin splittings have had only one test against measurement (Sakano et al., arXiv:1205.3005)."}, "notes": ["The bands, and so the gap, were made self-consistent with spin–orbit coupling, with no atom moved.", "The crystal has an inversion, which with time reversal keeps every level twofold, so no band's spins are split.", "Coordinates of k are in the reciprocal axes of the conventional cell.", "The remaining notes are on the crystal's structure and ground state.", "The gap in r²SCAN is typically 20 to 30% too narrow, by our tests."], "values": {"r²SCAN_gap_without_the_coupling_eV": 1.73, "r²SCAN_gap_with_the_coupling_eV": 1.73, "valence_top_at": "near k = (0.57, 0, 0)", "conduction_bottom_at": "zone-boundary point k = (1, 0, 0)", "valence_spin_splitting_meV": 0, "valence_spin_splitting_coefficient_α_eV_Å": 0, "conduction_spin_splitting_meV": 0, "conduction_spin_splitting_coefficient_α_eV_Å": 0}, "structure": {"cell": {"a": 9.081, "b": 5.256, "c": 5.283, "beta": 125.52}, "sites": [["Ca", "4i", 0.2503, 0, 0.7447], ["Al", "2a", 0, 0, 0], ["V", "2d", 0, 0.5, 0.5], ["O", "4i", 0.2517, 0, 0.1882], ["O", "8j", 0.0335, 0.2509, 0.2851]], "relaxed_in": "r²SCAN", "starting_structure": "a calculated one from the Alexandria database"}, "ground_state": {"method": "r²SCAN", "program": "dft", "energy_above_hull_meV_per_atom": 49, "magnetic_order": "none"}, "notes_on_the_results": {"notes": ["Without the coupling, neither edge is a threefold level that lies clear of the other bands, so no split-off energy is given."]}, "run_times": {"this_property": ["r²SCAN+SOC single point with band energies (10 atoms, 96 k-points, with a search for the band edges over many further k-points): 8 s on 16 vCPUs (AMD EPYC)."]}}